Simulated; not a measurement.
{"step": "Ru(C6H6)(chd)* → Ru(cyclo[CCHCHCHCHCH])(chd)* + H*", "covered_by": "O*, 8 in the cell, or 5.0 a nm²", "abbreviations": {"chd": "1,3-cyclohexadiene, C6H8", "C6H6": "benzene, C6H6"}, "face": "Ru(0001)", "about": "Part of a network of reactions for the thermal atomic layer deposition of Ru on itself. The slab was cut from the crystal at rev-vdW-DF2's lattice (a = 2.711, c = 4.276 Å), and is 6.4 Å thick, with its lowest 50% of atoms held. In rev-vdW-DF2's tests of this slab with Cl, CO and an adatom, a finer k-mesh than the energies' moved an energy of adsorption by up to 0.01 eV (0.5%), a wider cell (where the site was the same) by 0.01 eV (0.6%), and more held layers by 0.07 eV (3.3%), where the percentages are of those energies' mean size.", "method": "Plane-wave PAW DFT in our DFT code. rev-vdW-DF2 made the structures and vibrations, from starts that learned potentials proposed, and r²SCAN+rVV10, optB88-vdW and RPBE are single points on those structures. optB88-vdW is close kin to rev-vdW-DF2, so their agreement shows little. RPBE has no dispersion, so it binds large fragments too weakly, to the slab and to each other. A star marks what is adsorbed. Energies are electronic, with no zero-point energy unless they say so. PET-MAD ran with D3 dispersion. The slab is Ru100, with its lowest 50 atoms held, in a cell of 1.59 nm² by 27.5 Å, with a dipole correction. Its k-mesh is 2×2 shifted for structures and 3×3 shifted for energies, which are extrapolated from a Gaussian smearing of 0.2 eV. Each energy had a search for lower electronic states. rev-vdW-DF2's also tested for a magnet, and the other methods have spin only where it found one. In a bond or a structure the slab's atoms are marked (s) and the layer's (l), and z is from the slab's highest atom under the layer alone. Atoms count as bonded within 1.22 times the sum of their covalent radii plus 0.1 Å, and hollows of different stacking aren't told apart. Wavenumbers are with the slab held still, so by the reduced mass the stretch of a bond to one of its atoms is too low, by up to about half where that atom is much the lighter. The layer is held still too, so the stretch of a heavy atom's bond to one of its light atoms can be several times too low. The layer's copies are spectators, and whatever the equation names is added to them. Every structure has that same count, which stay whole on the slab but are arranged anew, and its energy is taken against the layer alone, as its own search arranged it, which needn't be the lowest way. What is added can squeeze the spectators into the rest of a small cell, which can cost more than on a wide face at this coverage. Only a metal atom that is added, bare or in a complex, may bond to spectators, and not if one of its ligands is their like. Any other bond to one counts as another species, and so as another step. Whether such a layer would form, or last at a process's temperature, isn't tested here. Each reactant and product is at its lowest found, in a cell of its own with the whole layer. But Ru(C6H6)(chd)* was sought by landing the free molecule, so a lower form may lie behind a barrier. A path may pass through such a form, and the values still count from the given one.", "the_layer_alone_in_rev-vdW-DF2": {"copies_by_their_bonds": {"O to 3 Ru": 8}}, "search": "The learned potential PET-MAD began 18 scans and 40 guesses with the bonds half made, tried tops in 64 further arrangements of the spectators, and refined the lowest. DFT tried 3 of its lowest paths, and a lower one may exist. Moves between sites, of the spectators too, are taken to be faster than the step.", "known_errors": ["Against 15 barriers of small molecules on Ru, Rh, Ir and NiAl, derived from measurements (three are those of functionals that match molecular beams, one of them RPBE), the mean absolute error was 0.41 eV (46% of the mean size) in rev-vdW-DF2, 0.50 (55%) in r²SCAN+rVV10, 0.35 (39%) in optB88-vdW and 0.16 (18%) in RPBE. On average rev-vdW-DF2 put the 7 from the gas 0.56 eV (77%) too low, the 5 splittings on the surface 0.29 eV (31%) too low and the 3 recombinations 0.28 eV (22%) too high. In rev-vdW-DF2, 29 differences between them of over 0.2 eV (0.87 on average) were 58% off, and 86% had the right sign. So rev-vdW-DF2 missed our pass mark (0.2 eV and 25%, with differences under 50% off and 85% right in sign). RPBE met it. Trends between faces are barely tested. No measured case had a halogen, a precursor or a large ligand, or was on Mo or a silicide.", "In all 26 whole reactions that were checked against tabulated enthalpies (of metal halides, carbonyls and RuO₄), all four methods put the way from the gaseous precursor to the film too far uphill, by a mean 1.6 to 1.9 eV a molecule (47% to 57% of the mean size). Their spread doesn't show this error, and how it's shared among the steps is unknown.", "That check is of clean faces. Among spectators only two values were checked, water's binding among O on Ru and CO's barrier to burning among O on Rh (with 0.44 of a layer, against the measured 0.5), and the mean absolute error was 0.18 eV (20% of the mean size) in rev-vdW-DF2, 0.33 (37%) in r²SCAN+rVV10, 0.18 (21%) in optB88-vdW and 0.27 (30%) in RPBE. These are too few for a pass.", "A lower arrangement may exist. A fragment that is no step's reactant has seldom had such a start.", "Of 161 random states and tops on covered faces, a search twice as long from another seed found one lower by over 0.1 eV for 29 (18%), by 1.12 eV at most, and only a higher one for 25. It found one for 1 of the 2 that had none.", "In 14 random cases with no spin in the narrower cells, VASP's r²SCAN+rVV10 gave the saddles' heights over their two ends within 0.008 eV of this program's on average (1.0% of their mean size), and 0.04 eV at worst."], "outcome": "The top is a saddle that was converged on DFT's forces, with a negative curvature along its mode. DFT relaxations from its two sides gave the structures before and after it. Those could stop at 0.05 eV/Å, so either may be a shelf and no true minimum.", "top_above_the_reactants_eV": {"covered": {"rev-vdW-DF2": 0.56, "r²SCAN+rVV10": 0.63, "optB88-vdW": 0.58, "RPBE": 0.44, "range": "0.19 eV, 34% of their mean size (0.07 eV without RPBE)"}, "clean": {"rev-vdW-DF2": 0.69, "r²SCAN+rVV10": 0.74, "optB88-vdW": 0.68, "RPBE": 0.53}}, "top_above_the_free_molecule_eV": {"covered": {"rev-vdW-DF2": -1.07, "r²SCAN+rVV10": -1.37, "optB88-vdW": -1.01, "RPBE": 0.9, "range": "2.27 eV, 209% of their mean size (0.36 eV without RPBE)", "signs": "differ, but only by RPBE's"}, "clean": {"rev-vdW-DF2": -1.06, "r²SCAN+rVV10": -1.41, "optB88-vdW": -0.97, "RPBE": 0.73}}, "rise_of_the_top_from_the_clean_face_eV": {"rev-vdW-DF2": -0.01, "r²SCAN+rVV10": 0.04, "optB88-vdW": -0.04, "RPBE": 0.17, "range": "0.21 eV, of values near zero (0.08 eV without RPBE)", "signs": "differ"}, "rates": {"about": "By transition-state theory, at kT/h over the highest in free energy of the top and the two sides, with no tunnelling, diffusion or count of equivalent paths. Where two fragments meet, a constant is per site, and is to be multiplied by both coverages. The adsorbate's atoms vibrate harmonically on a rigid slab, with imaginary modes and those under 50 cm⁻¹ raised to that, which understates the entropy of what is loosely bound. They leave out the layer's own vibrations and the entropy of its arrangements. The products apart have no energy here, so no rise to them is counted.", "°C": [200, 300, 400], "forward": {"rev-vdW-DF2_zero_point_change_to_the_top_eV": -0.16, "rev-vdW-DF2_prefactor_over_the_top_at_300_°C_per_s": "5.4e+12", "log10_rate_constant_per_s": {"rev-vdW-DF2": [8.4, 9.2, 9.8], "r²SCAN+rVV10": [7.7, 8.6, 9.3], "optB88-vdW": [8.2, 9.1, 9.7], "RPBE": [9.7, 10.3, 10.7], "range": [2.0, 1.7, 1.4], "range_without_RPBE": [0.7, 0.6, 0.5]}}, "from_the_gas": {"about": "Of an ideal gas that is trapped at every collision, and then either leaves or takes this step, on 15 sites a nm². It assumes a free way to where the path begins, which may be a ready hole in the layer, so the real chance may be orders of magnitude lower.", "collisions_per_site_and_s_at_10_Pa": [5000.0, 4600.0, 4200.0], "log10_chance_per_collision_if_the_way_in_is_free": {"rev-vdW-DF2": [0.0, 0.0, 0.0], "r²SCAN+rVV10": [0.0, 0.0, 0.0], "optB88-vdW": [0.0, 0.0, 0.0], "RPBE": [-13.7, -12.1, -10.9], "range": [13.7, 12.1, 10.9], "range_without_RPBE": [0.0, 0.0, 0.0]}}}, "in_rev-vdW-DF2": {"apart": {"Ru(C6H6)(chd)*": "C to 1 Ru (×4)"}, "along_the_path": {"before": {"eV_against_the_top_on_the_structures_mesh": -0.27, "parting_C18–H19_Å": 1.14, "bonded": "C to 1 Ru (×3); H to 1 Ru"}, "top": {"eV_against_the_top_on_the_structures_mesh": 0.0, "parting_C18–H19_Å": 1.56, "bonded": "C to 1 Ru (×2); C to 3 Ru; H to 1 Ru"}, "after": {"eV_against_the_top_on_the_structures_mesh": -0.55, "parting_C18–H19_Å": 2.85, "bonded": "C to 1 Ru (×2); C to 3 Ru; H to 3 Ru"}}, "at_the_top": {"bonds_to_the_slab_Å": {"C16–Ru(s)": [2.34], "C18–Ru(s)": [2.08, 2.46, 2.48], "H19–Ru(s)": [1.67], "C20–Ru(s)": [2.3]}, "own_bonds_Å": {"Ru1–C2": 2.13, "Ru1–C4": 2.15, "C2–C4": 1.43, "Ru1–C6": 2.17, "C4–C6": 1.43, "C6–C8": 1.52, "C8–C11": 1.54, "Ru1–C14": 2.16, "C2–C14": 1.43, "C11–C14": 1.52, "Ru1–C16": 2.24, "Ru1–C18": 2.27, "C16–C18": 1.48, "Ru1–C20": 2.25, "C18–C20": 1.48, "Ru1–C22": 2.22, "C20–C22": 1.45, "Ru1–C24": 2.29, "C22–C24": 1.41, "Ru1–C26": 2.19, "C16–C26": 1.44, "C24–C26": 1.42}, "bader_charge_e": 0.05, "bader_charges_e": {"Ru1": 0.67, "C2": -0.1, "C4": -0.1, "C6": -0.12, "C8": 0.05, "C11": 0.06, "C14": -0.11, "C16": -0.19, "C18": -0.27, "C20": -0.2, "C22": -0.07, "C24": -0.04, "C26": -0.06}, "work_function_eV": {"the_layer_alone": 5.69, "with_it": 4.45}, "wavenumbers_cm-1": "818i 30 38 52 60 79 117 122 147 178 195 212 311 355 367 384 395 424 439 451 517 519 554 560 588 605 619 759 762 783 816 828 829 845 865 880 883 894 917 926 958 983 986 997 1002 1005 1054 1101 1109 1117 1127 1163 1166 1220 1245 1281 1302 1316 1336 1348 1387 1413 1416 1433 1442 1451 1459 1797 2897 2910 2955 2971 2994 3020 3035 3037 3071 3082 3084 3088 3104", "to_the_nearest_spectators_Å": ["H21–O(l) 2.24", "H9–O(l) 2.73", "H17–O(l) 2.89"], "structure_Å": "Ru1 0.00 0.00 3.94; C2 -0.11 -0.43 6.03; H3 -0.50 0.31 6.74; C4 -0.97 -1.32 5.33; H5 -2.05 -1.29 5.46; C6 -0.33 -2.11 4.33; H7 -0.99 -2.65 3.63; C8 1.03 -2.75 4.56; H9 1.48 -3.00 3.59; H10 0.89 -3.70 5.10; C11 1.95 -1.80 5.35; H12 2.88 -1.61 4.78; H13 2.27 -2.25 6.30; C14 1.27 -0.47 5.63; H15 1.92 0.32 6.01; C16 -1.31 0.48 2.19; H17 -2.19 -0.17 2.14; C18 -0.02 -0.04 1.68; H19 0.10 -1.59 1.62; C20 1.21 0.63 2.15; H21 2.16 0.08 2.13; C22 1.10 1.73 3.09; H23 2.02 2.17 3.46; C24 -0.14 2.24 3.50; H25 -0.18 3.08 4.19; C26 -1.34 1.55 3.16; H27 -2.30 1.87 3.55; Ru(s) -1.39 1.00 -0.09; Ru(s) 1.33 1.04 -0.11; Ru(s) 0.01 -1.26 -0.01; O(l) 4.10 -0.46 1.16; O(l) 2.71 -2.99 1.15; O(l) -2.65 -2.85 1.14"}}, "notes": ["In RPBE the reactant lies above the free molecule at this structure, so barriers and rates from that state mean little there."], "doubts": ["The barrier to getting through the layer from the gas has no estimate here, and may be what limits this step."], "run_times": ["a search for a fragment's layers with the learned potential PET-MAD (137 atoms): 3,325 s on 16 vCPUs (AMD EPYC).", "anneals by molecular dynamics, and relaxations with a learned potential, and not DFT (108 atoms): 91 s on one shared H100.", "relaxations with a learned potential, and not DFT (108 atoms): 1 s on one shared H100.", "rev-vdW-DF2 relaxation of a slab in our DFT code, 4 runs (108 atoms): 76 to 169 s each on 16 vCPUs (AMD EPYC).", "rev-vdW-DF2 single point on a slab in our DFT code, with a search for lower electronic states, 4 runs (108 to 135 atoms): 48 to 1,333 s each on 16 vCPUs (AMD EPYC).", "a search for a fragment's poses with the learned potential PET-MAD (127 atoms): 364 s on 16 vCPUs (AMD EPYC).", "a search for a step's saddles with the learned potential PET-MAD, 2 runs (127 to 135 atoms): 897 to 1,862 s each on 16 vCPUs (AMD EPYC, Intel Xeon).", "a search for a fragment's poses among spectators with the learned potential PET-MAD (135 atoms): 300 s on 16 vCPUs (AMD EPYC).", "rev-vdW-DF2 search for a saddle and its ends in our DFT code, with the learned potential PET-MAD choosing the steps (135 atoms): 2,836 s on 16 vCPUs (AMD EPYC).", "r²SCAN+rVV10 single point on a slab in our DFT code, with a search for lower electronic states, 2 runs (108 to 135 atoms): 284 to 430 s each on 16 vCPUs (AMD EPYC).", "optB88-vdW single point on a slab in our DFT code, with a search for lower electronic states, 2 runs (108 to 135 atoms): 93 to 180 s each on 16 vCPUs (AMD EPYC).", "RPBE single point on a slab in our DFT code, with a search for lower electronic states, 2 runs (108 to 135 atoms): 75 to 220 s each on 16 vCPUs (AMD EPYC, Intel Xeon).", "rev-vdW-DF2 force constants of an adsorbate by finite differences in our DFT code, 5 runs (135 atoms): 1,199 to 3,327 s each on 16 vCPUs (AMD EPYC, Intel Xeon)."]}